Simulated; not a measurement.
{"formula": "C5H13N3O5", "space_group": "P2_1", "property": "Bader charges", "method": {"name": "r²SCAN+rVV10, with Bader's analysis of the density", "program": "our DFT code", "known_error": "In our tests on over 100 crystals, our DFT code's and VASP's mean charges of an element differed by 0.01 e in the median, and by about 0.3 e at most, in perchlorates, where our DFT code's match a calculation with all the electrons."}, "notes": ["Sites are numbered by element in the order of the structure's list, and are given only where an element's atoms differ by 0.05 e or more.", "A Bader charge is not an oxidation state: in a salt it's usually smaller, and in an alloy it also counts how the atoms share the space.", "Our own script averages the atoms' charges, and gives any maximum of the density on a bond between two like atoms of a non-metal or metalloid to those atoms.", "The remaining notes are on the crystal's structure and ground state.", "In a crystal of molecules, the gap in r²SCAN+rVV10 was typically 35 to 45% narrower than by G₀W₀ in our tests."], "values": {"mean_charges_e": {"C": 0.48, "H": 0.26, "O": -0.86, "N": -0.49}, "charges_of_unlike_sites_e": {"C1": 0.02, "C2": 1.75, "C3": 0.3, "C4": 0.3, "C5": 0.03, "H1": 0.07, "H2": 0.5, "H3": 0.02, "H4": 0.03, "H5": 0.5, "H6": 0.1, "H7": 0.51, "H8": 0.05, "H9": 0.02, "H10": 0.52, "H11": 0.02, "H12": 0.51, "H13": 0.51, "O1": -0.57, "O2": -1.29, "O3": -1.28, "O4": -0.6, "O5": -0.56, "N1": -1.17, "N2": -1.17, "N3": 0.88}, "mean_basin_volumes_Å3": {"C": 7.2, "H": 4.6, "O": 16.5, "N": 10.3}}, "structure": {"cell": {"a": 5.126, "b": 7.68, "c": 10.928, "beta": 99.82}, "sites": [["C", "2a", 0.0209, 0, 0.2566], ["C", "2a", 0.0637, 0.2208, 0.4937], ["C", "2a", 0.1396, 0.836, 0.2118], ["C", "2a", 0.145, 0.2835, 0.372], ["C", "2a", 0.2399, 0.1284, 0.304], ["H", "2a", -0.022, 0.3482, 0.3143], ["H", "2a", -0.0055, 0.0872, 0.8493], ["H", "2a", 0.0894, 0.4666, 0.6694], ["H", "2a", 0.1199, 0.5586, 0.8189], ["H", "2a", 0.1419, 0.1719, 0.7347], ["H", "2a", 0.2197, 0.859, 0.1272], ["H", "2a", 0.2222, 0.2417, 0.8819], ["H", "2a", 0.296, 0.7854, 0.2834], ["H", "2a", 0.33, 0.1753, 0.2266], ["H", "2a", 0.3105, 0.5224, 0.4425], ["H", "2a", 0.3973, 0.0633, 0.3679], ["H", "2a", 0.4232, 0.4493, 0.3166], ["H", "2a", 0.4702, 0.8517, 0.5489], ["O", "2a", 0.1314, 0.4105, 0.0658], ["O", "2a", 0.1814, 0.7049, 0.5058], ["O", "2a", 0.2463, 0.1835, 0.5811], ["O", "2a", 0.4797, 0.9746, 0.8303], ["O", "2a", 0.4856, 0.3234, 0.0002], ["N", "2a", 0.0668, 0.1996, 0.8149], ["N", "2a", 0.3661, 0.4107, 0.399], ["N", "2a", 0.379, 0.4034, 0.0779]], "relaxed_in": "r²SCAN+rVV10", "starting_structure": "a measured one from the Crystallography Open Database"}, "ground_state": {"method": "r²SCAN+rVV10", "program": "our DFT code", "energy_above_hull_meV_per_atom": 259, "magnetic_order": "none"}, "run_times": {"this_property": ["Our DFT code, r²SCAN+rVV10 single point with Bader charges (52 atoms, 96 k-points): 29 s on 16 vCPUs (AMD EPYC)."]}}